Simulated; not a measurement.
{"formula": "Mn2F7", "space_group": "C2/m", "property": "effective masses", "method": {"name": "r²SCAN+U without spin–orbit coupling or phonons, as the bare bands' conductivity masses, averaged over each edge's carriers at 300 K", "program": "The DFT code and BoltzTraP2 26.3.1", "known_error": "We have no test on magnets, whose masses depend strongly on the functional and the U."}, "notes": ["A carrier's mass is the harmonic mean over directions.", "The distance to the next band is the least at one k-point, among the states within 0.1 eV of the edge.", "A density-of-states mass is that of one band with both spins which would hold as many carriers.", "The moments are held in their order, which a real crystal may have lost at 300 K. Another order, even of nearly the same energy, can halve or double a heavy mass.", "Values are capped at 50 mₑ. A heavier mass is only rough, and the interpolation's noise can make it far too light.", "These masses can depend strongly on the U, and with the same U two codes differed by a quarter in one of our tests. Real carriers in such a crystal may hop as small polarons, which are left out.", "Coordinates of k are in the reciprocal axes of the conventional cell.", "The remaining notes are on the crystal's structure and ground state.", "In our tests on five chlorides and bromides, the gap in r²SCAN with a U was up to 1.5 eV too narrow. We have tested no fluoride, whose gap may be several eV too narrow.", "r²SCAN+U can choose the wrong magnetic order, or give one to a crystal that really has none.", "With a U, an order of the d orbitals can distort a crystal far more than it really does."], "caution": "Some of these results are doubtful; see the notes after them.", "values": {"electron_mass_mₑ": 2.2, "electron_masses_by_direction_mₑ": {"at 2° from the normal to the ab plane": 25, "across that direction": 1.5}, "electron_density_of_states_mass_mₑ": 1.9, "effective_density_of_conduction_states_at_300_K_per_cm3": 6.7e+19, "conduction_bottom_at": "zone-boundary point k = (0, 0, 0.5)", "distance_to_the_next_conduction_band_of_its_spin_eV": 0.52, "distance_to_the_conduction_bottom_of_the_other_spin_eV": 2.15, "hole_mass_mₑ": 2.5, "hole_masses_by_direction_mₑ": {"along b": 1.5, "at 9° from the normal to the ab plane": 1.9, "at 9° from a": "over 50"}, "hole_density_of_states_mass_mₑ": 3.3, "effective_density_of_valence_states_at_300_K_per_cm3": 1.5e+20, "valence_top_at": "zone-boundary point k = (0, 0, 0.5)", "distance_to_the_next_valence_band_of_its_spin_eV": 0.47, "distance_to_the_valence_top_of_the_other_spin_eV": 1.27}, "structure": {"cell": {"a": 9.469, "b": 10.442, "c": 6.3, "beta": 129.83}, "sites": [["Mn", "2a", 0, 0, 0], ["Mn", "2d", 0, 0.5, 0.5], ["Mn", "4e", 0.25, 0.25, 0], ["F", "4i", 0.2648, 0, 0.3697], ["F", "8j", 0.0676, 0.1243, 0.8645], ["F", "8j", 0.0705, 0.371, 0.786], ["F", "8j", 0.2496, 0.2177, 0.7275]], "relaxed_in": "r²SCAN+U (U = 1.7 eV on Mn)", "starting_structure": "a guess, made by putting other elements into another crystal's structure, and relaxing or resizing it with learned potentials"}, "ground_state": {"method": "r²SCAN+U", "program": "dft", "energy_above_hull_meV_per_atom": 30, "magnetic_order": "ferromagnetic"}, "notes_on_the_results": {"notes": ["Holes, whose edge lies at the zone-boundary point k = (0, 0, 0.5): 1.47 mₑ along b, 1.90 at 9° from the normal to the ab plane and 590 at 9° from a, with a harmonic mean of 2.48. Their density-of-states mass, that of one band with both spins which would hold as many carriers as all their valleys do, is 3.30 mₑ. At the edge's own wavevector, the next band of its spin lies 0.59 eV lower. Among the states within 0.1 eV of the edge, that vertical distance falls to about 0.47 eV. The other spin's edge lies about 1.27 eV lower.", "The gap of these bands, 0.57 eV, is well under HSE06's, 2.11, but HSE06 can overstate the gaps of such compounds, so either may be the nearer.", "The real crystal may be a metal, without these band edges.", "The remaining notes are on the crystal's structure and ground state.", "The crystal's relaxation began in space group Imma with 18 atoms in the primitive cell, and didn't keep that symmetry.", "Another structure of this formula, one from the Materials Project in space group P2_1, lies 9 meV per atom below the crystal."]}, "run_times": {"this_property": ["r²SCAN+U single point with band energies, 5 runs (18 atoms, 180 k-points, spin-polarised): from 39 s (bands at 266 k-points) to 94 s (bands at 128 k-points) on 16 vCPUs (Intel Xeon), summing to 5.6 min.", "BoltzTraP2, band interpolation and Boltzmann transport (18 atoms, 2 bands, 654 irreducible k-points): 9 s on 4 vCPUs (Intel Xeon).", "Together these used 90 vCPU-minutes."]}}